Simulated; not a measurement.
{"step": "cyclo[CH2CH2CH2CH2CH]* → cyclo[CH2CH2CH2CHCH]* + H*", "face": "Mo(111)", "about": "Part of a network of reactions for the thermal atomic layer deposition of Mo on itself. The slab was cut from the crystal at rev-vdW-DF2's lattice (a = 3.149 Å), and is 9.7 Å thick, with its lowest 50% of atoms held. In rev-vdW-DF2 its surface energy is 8% above that of the lowest face that was tried, (110). In rev-vdW-DF2's tests of this slab with Cl, CO and an adatom, a finer k-mesh than the energies' moved an energy of adsorption by up to 0.03 eV (1.5%), a wider cell (where the site was the same) by 0.010 eV (0.6%), and more held layers by 0.06 eV (3.7%), where the percentages are of those energies' mean size.", "method": "Plane-wave PAW DFT in our DFT code. rev-vdW-DF2 made the structures and vibrations, from starts that learned potentials proposed, and r²SCAN+rVV10, optB88-vdW and RPBE are single points on those structures. optB88-vdW is close kin to rev-vdW-DF2, so their agreement shows little, and RPBE has no dispersion, so it binds large fragments too weakly. A star marks what is adsorbed. Each fragment is alone in its cell on a clean face, where a film that grows is crowded and rough. Energies are electronic, with no zero-point energy unless they say so. The slab is Mo84, with its lowest 42 atoms held, in a cell of 1.20 nm² by 27.5 Å, with a dipole correction. Its k-mesh is 2×2 shifted for structures and 3×3 shifted for energies, which are extrapolated from a Gaussian smearing of 0.2 eV. Each energy had a search for lower electronic states. rev-vdW-DF2's also tested for a magnet, and the other methods have spin only where it found one. Wavenumbers are with the slab held still, so by the reduced mass the stretch of a bond to one of its atoms is too low, by up to about half where that atom is much the lighter. Reactants and products are each at their lowest found, and apart, from runs that aren't among those timed here. Atoms count as bonded within 1.22 times the sum of their covalent radii plus 0.1 Å, and hollows of different stacking aren't told apart.", "search": "The learned potential PET-MAD began 18 scans and 40 guesses with the bonds half made, and refined the lowest, which it also tried at 24 other places. Another learned potential climbed from 32 copies of the lowest tops. DFT tried 4 of the lowest paths, and a lower one may exist. Moves between sites and conformers are taken to be faster than the step. One calculator jumped between all these structures, which is the likely cause of any warning on its trajectory's energy.", "known_errors": ["Against 15 barriers of small molecules on Ru, Rh, Ir and NiAl, derived from measurements (three are those of functionals that match molecular beams, one of them RPBE), the mean absolute error was 0.41 eV (46% of the mean size) in rev-vdW-DF2, 0.50 (55%) in r²SCAN+rVV10, 0.35 (39%) in optB88-vdW and 0.16 (18%) in RPBE. On average rev-vdW-DF2 put the 7 from the gas 0.56 eV (77%) too low, the 5 splittings on the surface 0.29 eV (31%) too low and the 3 recombinations 0.28 eV (22%) too high. In rev-vdW-DF2, 29 differences between them of over 0.2 eV (0.87 on average) were 58% off, and 86% had the right sign. So rev-vdW-DF2 missed our pass mark (0.2 eV and 25%, with differences under 50% off and 85% right in sign). RPBE met it. Trends between faces are barely tested. No measured case had a halogen, a precursor or a large ligand, or was on Mo or a silicide.", "A random 162 steps were searched again on PET-MAD alone, about three times as hard and from another seed. In rev-vdW-DF2 its top was over 0.1 eV lower (about 14% of a typical barrier) in 24, and that much higher in 11. Only 10 of the lower ones were converged saddles that lead to the products, and those were at most 0.5 eV lower.", "As a test of the program alone, VASP made r²SCAN+rVV10 single points on the same structures for 1099 steps of smaller fragments without spin. Its barriers differed from our DFT code's by a mean 0.004 eV (0.6% of their mean size), and by at most 0.03."], "outcome": "The top is a saddle that was converged on DFT's forces, with a negative curvature along its mode. DFT relaxations from its two sides gave the structures before and after it. Those could stop at 0.05 eV/Å, so either may be a shelf and no true minimum.", "top_above_the_reactants_eV": {"rev-vdW-DF2": 0.28, "r²SCAN+rVV10": 0.3, "optB88-vdW": 0.32, "RPBE": 0.33, "range": "0.05 eV, 16% of their mean size (0.04 eV without RPBE)"}, "reaction_energy_eV": {"rev-vdW-DF2": -0.57, "r²SCAN+rVV10": -0.66, "optB88-vdW": -0.53, "RPBE": -0.36, "range": "0.30 eV, 57% of their mean size (0.13 eV without RPBE)", "signs": "agree"}, "rates": {"about": "By transition-state theory, at kT/h over the highest in free energy of the top and the two sides, with no tunnelling, diffusion or count of equivalent paths. Where two fragments meet, a constant is per site, and is to be multiplied by both coverages. The adsorbate's atoms vibrate harmonically on a rigid slab, with imaginary modes and those under 50 cm⁻¹ raised to that, which understates the entropy of what is loosely bound.", "°C": [200, 300, 400], "forward": {"rev-vdW-DF2_zero_point_change_to_the_top_eV": -0.13, "rev-vdW-DF2_prefactor_over_the_top_at_300_°C_per_s": "5.8e+12", "log10_rate_constant_per_s": {"rev-vdW-DF2": [11.1, 11.5, 11.7], "r²SCAN+rVV10": [10.9, 11.3, 11.6], "optB88-vdW": [10.7, 11.1, 11.4], "RPBE": [10.5, 11.0, 11.3], "range": [0.6, 0.5, 0.4], "range_without_RPBE": [0.4, 0.4, 0.3]}}, "backward": {"rev-vdW-DF2_zero_point_change_to_the_top_eV": 0.02, "rev-vdW-DF2_prefactor_over_the_top_at_300_°C_per_s": "1.8e+13", "log10_rate_constant_per_s": {"rev-vdW-DF2": [3.9, 5.6, 6.8], "r²SCAN+rVV10": [2.8, 4.7, 6.0], "optB88-vdW": [3.9, 5.6, 6.8], "RPBE": [5.6, 7.0, 7.9], "range": [2.8, 2.3, 1.9], "range_without_RPBE": [1.1, 0.9, 0.8]}}}, "in_rev-vdW-DF2": {"apart": {"cyclo[CH2CH2CH2CH2CH]*": "C to 2 Mo; C to 1 Mo; H to 1 Mo", "cyclo[CH2CH2CH2CHCH]*": "C to 2 Mo (×2); H to 1 Mo (×2)", "H*": "H to 2 Mo"}, "along_the_path": {"before": {"eV_against_the_top_on_the_structures_mesh": -0.28, "parting_C12–H13_Å": 1.17, "bonded": "C to 2 Mo; C to 1 Mo; H to 1 Mo"}, "top": {"eV_against_the_top_on_the_structures_mesh": 0.0, "parting_C12–H13_Å": 1.58, "bonded": "C to 2 Mo; C to 1 Mo; H to 1 Mo"}, "after": {"eV_against_the_top_on_the_structures_mesh": -0.48, "parting_C12–H13_Å": 2.7, "bonded": "C to 2 Mo; H to 1 Mo; C to 1 Mo; H to 2 Mo"}}, "at_the_top": {"bonds_to_the_slab_Å": {"C1–Mo(s)": [2.26, 2.45], "C12–Mo(s)": [2.33], "H13–Mo(s)": [1.82]}, "own_bonds_Å": {"C1–C3": 1.54, "C3–C6": 1.54, "C6–C9": 1.54, "C1–C12": 1.48, "C9–C12": 1.53}, "bader_charge_e": -0.66, "bader_charges_e": {"C1": -0.34, "C3": 0.03, "C6": 0.03, "C9": 0.04, "C12": -0.13}, "work_function_eV": {"clean": 4.27, "with_it": 3.79}, "d_band_centre_of_the_bonded_atoms_when_clean_eV": -0.15, "largest_move_of_a_slab_atom_Å": 0.13, "wavenumbers_cm-1": "885i 58 70 99 142 209 249 340 466 554 646 674 830 846 878 888 906 945 978 1012 1041 1077 1119 1140 1177 1203 1220 1268 1287 1297 1412 1427 1436 1624 2543 2858 2875 2912 2919 2978 2998 3006", "structure_Å": "C1 0.00 0.00 1.66; H2 -1.05 -0.39 1.49; C3 0.85 -0.87 2.59; H4 0.21 -1.34 3.36; H5 1.39 -1.68 2.06; C6 1.81 0.14 3.23; H7 2.25 -0.22 4.18; H8 2.65 0.34 2.54; C9 0.96 1.41 3.39; H10 0.34 1.34 4.30; H11 1.55 2.33 3.47; C12 0.03 1.38 2.18; H13 0.51 2.55 1.22; H14 -0.92 1.92 2.25; Mo(s) -0.52 -0.69 -0.63; Mo(s) 1.13 1.23 0.13"}}, "run_times": ["a search for a fragment's poses with the learned potential PET-MAD (98 atoms): 906 s on 16 vCPUs (AMD EPYC).", "a search for a step's saddles with the learned potential PET-MAD (98 atoms): 842 s on 16 vCPUs (Intel Xeon).", "rev-vdW-DF2 search for a saddle and its ends in our DFT code, with the learned potential PET-MAD choosing the steps, 2 runs (98 atoms): 711 to 1,530 s each on 16 vCPUs (Intel Xeon).", "rev-vdW-DF2 relaxation of a slab in our DFT code (84 atoms): 71 s on 16 vCPUs (Intel Xeon).", "rev-vdW-DF2 single point on a slab in our DFT code, with a search for lower electronic states, 3 runs (84 to 98 atoms): 73 to 654 s each on 16 vCPUs (AMD EPYC, Intel Xeon).", "r²SCAN+rVV10 single point on a slab in our DFT code, with a search for lower electronic states, 2 runs (84 to 98 atoms): 220 to 322 s each on 16 vCPUs (AMD EPYC).", "optB88-vdW single point on a slab in our DFT code, with a search for lower electronic states, 2 runs (84 to 98 atoms): 70 to 132 s each on 16 vCPUs (AMD EPYC, Intel Xeon).", "RPBE single point on a slab in our DFT code, with a search for lower electronic states, 2 runs (84 to 98 atoms): 80 to 155 s each on 16 vCPUs (AMD EPYC, Intel Xeon).", "searches for saddles and their ends with a learned potential, and not DFT (98 atoms): 15 s on one shared H100.", "rev-vdW-DF2 force constants of an adsorbate by finite differences in our DFT code, 3 runs (98 atoms): 575 to 1,182 s each on 16 vCPUs (AMD EPYC, Intel Xeon)."]}